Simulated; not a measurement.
{"formula": "MgPd3Zn2", "space_group": "P4/mmm", "property": "optical response and colour of a metal", "method": {"name": "r²SCAN", "program": "dft", "known_error": "In our tests on 21 metals, its reflectance near 633 nm missed the measured one by 4 percentage points in the median, but by 19 to 28 in copper, TiN and AuAl₂, and in an earlier test by 38 in VN."}, "notes": ["The spectrum is that of independent particles, without local fields or spin–orbit coupling. The free electrons' damping isn't calculated, but taken as 0.1 eV. The transitions between bands are smeared by 0.1 eV, and their lifetimes, which would smooth peaks and dips, are left out.", "A reflectance is a flat surface's at normal incidence, and the colour is that of its mirror reflection in daylight. They and ε are means over polarisations. The film is free-standing and has that mean ε, and the sunlight is AM1.5G. The sphere is far smaller than the wavelength, and a value for a range is a mean over photon energy.", "The lowest plasmon is taken as the first energy at which ε₁ rises through zero with an ε₂ under 2, or under 5 if that zero is sharp."], "structure": {"cell": {"a": 2.941, "c": 10.063}, "sites": [["Mg", "1a", 0, 0, 0], ["Pd", "1d", 0.5, 0.5, 0.5], ["Pd", "2h", 0.5, 0.5, 0.1806], ["Zn", "2g", 0, 0, 0.3385]], "relaxed_in": "r²SCAN", "starting_structure": "a calculated one from the Alexandria database"}, "values": {"unscreened_plasma_energy_of_free_electrons_eV": 6.76, "least_unscreened_plasma_energy_over_polarisations_eV": 6.26, "polarisation_of_plasmon_and_onset": "along c", "lowest_plasmon_eV": null, "interband_onset_eV": null, "reflectance_percent": {"450 nm": 51, "550 nm": 57, "633 nm": 63, "650 nm": 65}, "permittivity_at_633_nm": {"ε1": -7.6, "ε2": 11}, "interband_ε2": {"0.5 eV": 25, "0.75 eV": 40, "1 eV": 24, "1.25 eV": 16, "1.5 eV": 12, "2 eV": 10, "3 eV": 8.0, "5 eV": 6.1}, "plasmonic_quality_−ε1/ε2_at_633_nm": 0.72, "colour_CIELAB": {"L*": 80, "a*": 2, "b*": 6, "C*": 7}, "sunlight_absorbed_by_an_opaque_piece_percent": 32, "daylight_through_a_10_nm_film_percent": 38, "width_of_hyperbolic_range_eV": 0.0, "absorption_of_a_small_sphere_in_water_um2_per_um3": {"400 to 700 nm": 26, "700 to 1350 nm": 4.8}, "mean_interband_ε2_from_800_to_2500_nm": 23}, "ground_state": {"method": "r²SCAN", "program": "dft", "energy_above_hull_meV_per_atom": 8, "magnetic_order": "none"}, "notes_on_the_results": {"notes": ["The free electrons' plasma energy is 6.76 eV (6.3 across c and 7.7 along c). The plasmon is given for light polarised along c, where the crystal conducts best. That polarisation's ε₁ first rises through zero at 7.07 eV, but with an ε₂ of 2.7 that is too damped to count as a plasmon. With such a loss a zero counts only if its width is under a fifth of its energy, and this one's width is 3.25 eV. That polarisation has no plasmon up to 24 eV.", "Up to 8 eV, the mean ε₂ of the transitions between bands has a local peak of 41 at 0.8 eV. For light polarised along c, the ε₂ of the transitions between bands is already over 1 at 0.3 eV, the lowest energy that is looked at, so no onset is given.", "At 633 nm, by axis, ε is −5.2 + 12i across c and −12 + 7.2i along c. Depending on the polarisation, it reflects 56% across c and 77% along c, a contrast of 21 points.", "The absorption of a small sphere of it in water has no strong, clear peak between 0.5 and 5 eV, but rises to 72 μm² per μm³ by 5 eV. The sphere's plasmon needs ε₁ near −3.5 and a small ε₂.", "From 4.38 eV to 4.79 eV, ε₁ is negative for one polarisation and positive for another, and that is the widest of several such stretches. But to count as hyperbolic it has to be larger in size than ε₂ in both, and no such range is 0.05 eV wide. Within that stretch it comes nearest at 4.52 eV, where ε is 0.29 + 6.4i across c and −0.78 + 6.4i along c."]}, "run_times": {"this_property": ["r²SCAN single point with independent-particle optics (6 atoms, 726 k-points, 363-point k-mesh for the optics, 89 bands, k·p interpolation between the k-points): 63 s on 4 vCPUs (AMD EPYC)."]}}